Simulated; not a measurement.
{"formula": "Cs3FeSe3", "space_group": "Cmce", "property": "band gap and magnetic moments under pressure", "method": {"name": "r²SCAN+rVV10, from cells of slightly less and more volume with the shape and atoms relaxed, at 0 K", "program": "dft", "known_error": "In our tests of r²SCAN on nine mostly stiff crystals without moments, the gap's dE/d ln V was on average 1.0 eV from the measured one and its dE/dP 7 meV per GPa, though a soft crystal's error per GPa can be many times that, and those tests say nothing of a magnet's slopes."}, "notes": ["The remaining notes are on the crystal's structure and ground state.", "Without a U, the gap in r²SCAN+rVV10 of a compound with moments on an open d shell can be several times too narrow.", "r²SCAN+rVV10 can choose the wrong magnetic order, or give one to a crystal that really has none."], "caution": "Some of these results are doubtful; see the notes after them.", "structure": {"cell": {"a": 19.933, "b": 7.446, "c": 13.877}, "sites": [["Cs", "8f", 0, 0.1212, 0.1942], ["Cs", "16g", 0.1765, 0.1405, 0.878], ["Fe", "8d", 0.4237, 0, 0], ["Se", "8f", 0, 0.2275, 0.444], ["Se", "16g", 0.1433, 0.1248, 0.6247]], "relaxed_in": "r²SCAN+rVV10", "starting_structure": "a calculated one from the Materials Project"}, "values": {"gap_slope_with_pressure_meV_per_GPa": -16.7, "gap_slope_with_log_volume_eV": 0.29, "least_direct_gap_slope_with_log_volume_eV": 0.29, "log_moment_slope_with_log_volume": 0.13, "hydrostatic_bulk_modulus_GPa": 17.3}, "ground_state": {"method": "r²SCAN+rVV10", "program": "dft", "energy_above_hull_meV_per_atom": 0, "band_gap_eV": 1.45, "magnetic_order": "antiferromagnetic"}, "notes_on_the_results": {"notes": ["With 2% less and more volume (steps of 0.02 in ln V), and the shape and atoms relaxed, in the same magnetic order, the pressure changes by +0.36 and −0.33 GPa, which is a bulk modulus of 17.3 GPa. Each 1% of volume changes a by 0.36%, b by 0.41% and c by 0.23%.", "The r²SCAN+rVV10 gap changes by −8 meV when squeezed and by +4 meV when stretched, so dE/d ln V is 0.29 eV and dE/dP is −16.7 meV per GPa. The two sides differ, so that slope is rough.", "The gap stays direct, so the least direct gap has nearly the same slope.", "The integral of the spin density's size, which is 0.65 μB per atom, changes by −0.26% when squeezed and by +0.26% when stretched, so d ln m/d ln V is 0.13.", "Its elastic constants didn't settle whether the structure is mechanically stable, and these results are for it with its symmetry kept.", "A slope of under 1 eV in the volume is within the method's error, so even its sign is unsure."]}, "run_times": {"this_property": ["r²SCAN+rVV10 relaxation in a fixed cell, 6 runs (56 atoms, 30 k-points, spin-polarised): from 2.2 min (3 steps) to 12 min (4 steps) on 16 vCPUs, summing to 40 min.", "r²SCAN+rVV10 single point with band energies, 3 runs (56 atoms, 30 k-points, bands at 21 k-points, spin-polarised): 1.7 to 7.4 min each on 16 vCPUs, summing to 11 min.", "Together these used 14 vCPU-hours."]}}